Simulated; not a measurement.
{"material": "amorphous Sb₂₃As₁₉Se₅₈", "family": "selector and phase-change alloys", "design": {"base": "Se", "second": "As", "second_percent": 19, "third": "Sb", "third_percent": 23, "fourth": null, "fourth_percent": 0}, "nominal_atomic_percent": {"As": 19.0, "Sb": 23.0, "Se": 58.0}, "method": "One cell of this glass, which learned potentials quenched from the melt and DFT then relaxed. One cell's values scatter about the glass's. The melts were cooled under a load, which was chosen to bring six trial glasses near their measured densities. So fast a quench leaves more disorder than a real glass has, and the composition may really crystallise or unmix. VASP then calculated the cells in r²SCAN+rVV10 at one k-point, without spin. A cell counts as relaxed if no force is over 0.15 eV/Å. A learned potential proposes how the ions follow a strain or a field, and directions in which it slides are pinned. That can leave one cell's modulus a fifth too high. The moduli are Voigt's averages, an upper bound. Neighbours are counted within 0.4 Å of the sum of their covalent radii but not across four-membered rings, and their means are over the atoms. The mean bond length averages each kind of bond's median. The formation energy is from the elements' crystals and molecules, whose runs had their own cutoff and k-meshes, with no correction. The electrons' responses are plain r²SCAN's. The spectrum is of independent electrons on a finer mesh, with the empty bands raised by HSE06's shift. Tauc's line is fitted where α is 100,000 to 400,000 per cm. The index is at 1550 nm, from that spectrum alone. The index leaves out the defects' absorption, below the Tauc gap or under 0.25 eV in r²SCAN. A nearly gapless cell's index can be a fifth from the others'.", "check_against_measurements": {"summary": "Against measurements on chalcogenide films and glasses, this method's mean error, and its root-mean-square error in a change, were: density 3% low and 4% (32 cases, and 1 with no value); Young's modulus 14% low and 20% (32 cases); index 7% high and 11% (18 cases); dielectric constant κ 4% high and 24% (8 cases, and 2 with no value); Tauc gap 22% low and 29% (27 cases). Over amorphous materials of all sorts, they were 1% high and 2% for 50 bond lengths, and 1% high and 13% for 53 coordination numbers. Between like materials the Tauc gap did no better than predicting no change. There were too few cases to judge dielectric constant κ. No formation energy or thermal conductivity was compared.", "properties": {"density": {"bar": "met", "least_change_taken_as_resolved": "10%"}, "Young's modulus": {"bar": "missed, with an error in a change of 20%, against a bar of 13% and 44% for predicting no change", "least_change_taken_as_resolved": "22%"}, "refractive index": {"bar": "missed, with an error in a change of 11%, against a bar of 3.5% and 22% for predicting no change", "least_change_taken_as_resolved": "13%"}, "mean bond length": {"bar": "missed, with an error in a change of 2.7% among films, against a bar of 2% and 22% for predicting no change", "least_change_taken_as_resolved": "4%"}, "mean coordination number": {"bar": "missed, with an error in a change of 13% (15% among films), against a bar of 10% and 69% for predicting no change", "least_change_taken_as_resolved": "17%"}}, "failed": {"Tauc gap, between like materials": "an error in a change of 29%, against a bar of 9% and 24% for predicting no change"}}, "atoms_in_the_cell": {"As": 19, "Sb": 23, "Se": 58}, "density_g_per_cm3": 4.851, "youngs_modulus_gpa": 13.656, "mean_coordination": 2.48, "mean_bond_length_angstrom": 2.55, "formation_energy_ev_per_atom": -0.109, "bulk_modulus_gpa": 13.718, "shear_modulus_gpa": 5.118, "failures": [], "structure_from_the_learned_potential": {"cubic_cell_side_angstrom": 14.429, "positions_angstrom": {"As": [[7.625, 2.114, 1.94], [3.029, 1.434, 2.467], [1.91, 0.683, 7.929], [1.321, 8.458, 6.667], [4.517, 3.616, 0.387], [13.13, 7.8, 14.373], [11.246, 4.311, 8.3], [12.681, 11.137, 4.717], [5.921, 5.451, 1.379], [7.697, 1.161, 6.497], [11.396, 13.062, 2.182], [10.331, 9.926, 9.501], [5.702, 2.155, 9.645], [13.8, 13.746, 1.907], [0.745, 13.163, 6.874], [9.317, 4.308, 6.28], [1.369, 1.101, 4.282], [5.677, 0.474, 7.776], [7.718, 7.628, 10.828]], "Sb": [[5.976, 13.361, 11.401], [8.118, 12.97, 0.37], [5.719, 13.061, 2.999], [4.045, 5.138, 5.399], [5.943, 9.259, 1.525], [11.847, 2.809, 12.344], [5.217, 9.942, 5.207], [11.681, 7.222, 6.452], [1.638, 0.461, 13.41], [9.365, 13.884, 10.058], [2.42, 3.521, 11.626], [4.702, 8.001, 12.745], [0.338, 7.088, 9.756], [9.781, 11.967, 6.609], [1.278, 7.079, 2.872], [0.381, 11.162, 13.687], [11.003, 10.039, 13.253], [12.773, 4.689, 2.222], [0.813, 10.995, 9.711], [13.102, 1.477, 8.854], [9.242, 5.981, 3.01], [8.46, 4.234, 13.707], [4.702, 6.105, 9.206]], "Se": [[10.615, 9.956, 5.195], [9.82, 3.574, 4.036], [0.593, 0.081, 9.891], [2.206, 8.864, 10.143], [1.355, 2.973, 13.997], [13.751, 1.433, 3.054], [0.858, 8.588, 13.642], [10.08, 5.837, 0.488], [4.833, 4.216, 12.52], [11.62, 0.439, 11.216], [1.534, 13.144, 4.591], [6.455, 12.318, 5.335], [4.171, 0.668, 10.837], [7.138, 5.45, 9.949], [1.861, 6.004, 11.707], [7.1, 3.485, 6.787], [5.736, 8.826, 10.249], [9.586, 2.197, 0.524], [8.25, 14.308, 2.7], [5.965, 1.626, 0.268], [3.97, 3.487, 8.663], [9.625, 1.006, 7.942], [2.49, 11.8, 7.844], [4.736, 0.847, 4.055], [0.616, 4.693, 3.591], [9.007, 6.616, 6.01], [7.223, 7.407, 13.235], [3.296, 7.401, 4.459], [8.46, 9.944, 8.104], [10.995, 6.53, 8.993], [2.817, 13.882, 1.124], [11.814, 7.695, 12.34], [6.613, 12.958, 8.853], [7.836, 0.698, 11.772], [11.493, 11.894, 8.596], [5.617, 6.626, 6.808], [12.324, 10.845, 2.266], [13.576, 14.397, 14.041], [13.748, 9.201, 7.834], [4.754, 10.371, 13.805], [4.068, 6.873, 1.005], [9.177, 10.694, 11.524], [13.877, 5.53, 14.417], [4.048, 10.523, 2.902], [13.39, 3.61, 10.362], [0.56, 2.553, 7.282], [11.865, 13.32, 5.214], [10.647, 13.091, 14.263], [12.641, 4.722, 6.435], [5.902, 4.514, 3.612], [1.487, 6.174, 7.567], [9.733, 3.962, 11.437], [8.095, 10.92, 1.89], [2.14, 11.931, 11.96], [11.706, 6.896, 3.262], [14.291, 8.28, 4.744], [7.03, 8.573, 4.14], [12.873, 11.282, 11.935]]}}, "structure_relaxed_by_dft": {"cubic_cell_side_angstrom": 14.445, "positions_angstrom": {"As": [[7.397, 2.13, 1.919], [3.032, 1.443, 2.465], [2.0, 0.768, 8.099], [1.352, 8.443, 6.589], [4.45, 3.767, 0.349], [13.165, 7.717, 14.274], [11.353, 4.109, 7.875], [12.737, 11.128, 4.78], [5.865, 5.588, 1.388], [7.718, 1.176, 6.595], [11.322, 13.015, 2.283], [10.361, 9.924, 9.514], [5.808, 2.159, 9.816], [13.718, 13.816, 2.094], [0.858, 13.297, 6.958], [9.251, 4.301, 6.139], [1.402, 1.212, 4.341], [5.71, 0.516, 7.92], [7.671, 7.805, 10.898]], "Sb": [[6.059, 13.35, 11.434], [8.113, 12.92, 0.373], [5.709, 13.145, 3.057], [3.945, 5.178, 5.431], [5.804, 9.398, 1.709], [11.843, 2.692, 12.522], [5.143, 10.01, 5.282], [11.766, 7.044, 6.137], [1.663, 0.307, 13.511], [9.467, 13.854, 10.128], [2.362, 3.417, 11.552], [4.466, 7.99, 12.606], [0.33, 7.078, 9.749], [9.873, 12.086, 6.653], [1.256, 7.12, 2.784], [0.456, 11.045, 13.934], [11.233, 10.104, 13.258], [12.777, 4.65, 2.153], [0.91, 10.884, 9.432], [13.148, 1.505, 9.038], [9.241, 6.064, 2.863], [8.437, 4.252, 13.663], [4.748, 6.141, 9.228]], "Se": [[10.659, 9.988, 5.312], [9.649, 3.607, 3.855], [0.637, 0.027, 9.989], [2.324, 8.784, 9.955], [1.444, 2.824, 13.993], [13.721, 1.516, 3.195], [0.925, 8.508, 13.643], [10.12, 5.865, 0.378], [4.739, 4.288, 12.48], [11.697, 0.322, 11.354], [1.545, 13.293, 4.637], [6.509, 12.258, 5.354], [4.235, 0.66, 10.966], [7.187, 5.614, 9.983], [1.779, 5.91, 11.642], [7.103, 3.518, 6.881], [5.656, 8.922, 10.242], [9.44, 2.264, 0.592], [8.175, 14.363, 2.657], [5.827, 1.705, 0.158], [4.107, 3.506, 8.727], [9.673, 1.0, 7.987], [2.64, 11.841, 7.72], [4.764, 0.895, 4.089], [0.627, 4.715, 3.455], [9.053, 6.637, 5.958], [6.972, 7.634, 13.271], [3.23, 7.429, 4.429], [8.45, 10.009, 8.178], [11.24, 6.252, 8.744], [2.807, 13.824, 1.239], [11.921, 7.763, 12.208], [6.709, 12.978, 8.877], [7.937, 0.644, 11.865], [11.558, 11.892, 8.676], [5.583, 6.656, 6.797], [12.365, 10.842, 2.31], [13.596, 14.336, 14.209], [13.86, 9.467, 7.784], [4.343, 10.5, 13.626], [3.967, 6.97, 0.941], [9.354, 10.804, 11.612], [13.929, 5.452, 14.354], [3.881, 10.663, 3.06], [13.493, 3.516, 10.665], [0.609, 2.63, 7.501], [11.933, 13.344, 5.298], [10.647, 13.118, 14.355], [12.633, 4.538, 5.928], [5.634, 4.456, 3.549], [1.276, 6.154, 7.458], [9.813, 3.907, 11.49], [8.07, 10.923, 1.986], [2.605, 11.614, 12.439], [11.73, 6.928, 3.154], [14.291, 8.339, 4.681], [6.761, 8.429, 3.943], [13.19, 11.302, 11.97]]}}, "run_times": ["melt and quench on a learned NEP in LAMMPS, and an anneal on PET-MAD-S 1.6, 6 runs (100 atoms): 884 to 912 s each on 4 vCPUs (AMD EPYC).", "r²SCAN+rVV10 relaxation in VASP, 6 runs (100 atoms): 1,022 to 2,267 s each on 16 vCPUs (AMD EPYC).", "r²SCAN response to a field in VASP, 4 runs (100 atoms): 1,176 to 3,680 s each on 16 vCPUs (AMD EPYC, Intel Xeon).", "r²SCAN+rVV10 force constants in VASP, 4 runs (100 atoms): 623 to 1,329 s each on 16 vCPUs (AMD EPYC).", "r²SCAN+rVV10 elastic constants in VASP, 6 runs (100 atoms): 694 to 1,442 s each on 16 vCPUs (AMD EPYC, Intel Xeon).", "HSE06 levels in VASP, 4 runs (100 atoms): 158 to 486 s each on 16 vCPUs (AMD EPYC, Intel Xeon).", "r²SCAN optical spectrum in VASP, 4 runs (100 atoms): 466 to 1,043 s each on 16 vCPUs (AMD EPYC, Intel Xeon)."]}